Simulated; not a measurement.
{"formula": "HfAuGa", "space_group": "F-43m", "property": "refractive index and optical absorption", "method": {"name": "r²SCAN by independent particles, moved to HSE06's gap, without excitons, local fields, phonons or spin–orbit coupling", "program": "dft", "known_error": "In our tests on 54 crystals with direct gaps over 1.2 eV, it missed the refractive index measured below the gap by 3% on average, while Abbe numbers were about a quarter too high, and absorption near the edge was often only half the measured."}, "notes": ["The remaining notes are on the crystal's structure and ground state.", "In an intermetallic compound, boride, carbide or silicide of a transition metal, the gap in r²SCAN can be too wide as well as too narrow.", "With spin–orbit coupling a gap in r²SCAN is usually too narrow, so it needn't be nearer the real one than the gap without."], "caution": "Some of these results are doubtful; see the notes after them.", "values": {"refractive_index_at_long_wavelengths": 4.19, "electronic_permittivity": 17.6, "refractive_index_at_589_nm": 5.19, "abbe_number": null, "onset_of_direct_absorption_at_1_per_μm_eV": 1.31, "onset_above_band_gap_eV": 0.49, "onset_of_direct_absorption_at_10_per_μm_eV": 1.57, "direct_absorption_at_589_nm_per_μm": 29, "efficiency_of_an_ideal_solar_cell_0.5_μm_thick_by_direct_absorption_percent": 17.1}, "structure": {"cell": {"a": 6.225}, "sites": [["Hf", "4a", 0, 0, 0], ["Au", "4c", 0.25, 0.25, 0.25], ["Ga", "4b", 0.5, 0.5, 0.5]], "relaxed_in": "r²SCAN", "starting_structure": "a calculated one from the Alexandria database"}, "ground_state": {"method": "r²SCAN", "program": "dft", "energy_above_hull_meV_per_atom": 15, "magnetic_order": "none"}, "notes_on_the_results": {"notes": ["Every transition is moved up by 0.15 eV, which makes the least direct gap 1.31 eV, as in HSE06. The band gap in HSE06 is 0.82 eV, and without phonons nothing is absorbed between the two.", "The transition across r²SCAN's least direct gap, at X, is allowed: its Kane energy 2|p|²/m is 2.13 eV, as a mean over polarisations. That is summed over the 2 transitions within about 0.03 eV of the lowest.", "Up to 8 eV, the mean ε₂, smoothed, has peaks of 27 at 3.4 eV and 7.9 at 6.2 eV.", "Light of 589 nm lies above the direct gap, so the index there is the real part of a complex one, which we haven't tested and which can change fast with the wavelength. The index doesn't rise from 656 nm to 486, where it is 5.15 and 4.62, so it has no Abbe number.", "Sunlight (AM1.5G) offers 53.3 mA/cm² above the band gap of 0.82 eV, of which a film 500 nm thick on a mirror, with no reflection at its front, absorbs 35.5 by direct transitions. With only the radiative loss of a perfect absorber with that gap, a film's efficiency would be 17.1%. With so indirect a gap a real film also absorbs with a phonon's help, as silicon does, and could be far more efficient.", "Spin–orbit coupling, which is left out, widens the least direct gap by 0.06 eV, and may move the onsets by as much.", "The onsets share the error of HSE06's gap. In our tests on 27 semiconductors to which it gave under 1 eV, HSE06 missed the measured gap by 0.2 eV on average.", "The remaining notes are on the crystal's structure and ground state.", "The crystal lies 15 meV per atom above another structure of this formula, one from our own calculations in space group P6_3mc."]}, "run_times": {"this_property": ["HSE06 single point with band energies (3 atoms, 6×6×6 k-mesh, bands at 1 k-point): 13 s on 16 vCPUs (AMD EPYC).", "r²SCAN single point with independent-particle optics, 2 runs (3 atoms, 8×8×8 k-mesh): 5 s (1 k-point for the optics, 11 empty bands) and 17 s (18 empty bands) on 4 vCPUs (AMD EPYC).", "Together these used 4.9 vCPU-minutes."]}}